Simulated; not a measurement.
{"formula": "Na2LiAgSe2", "space_group": "Ibam", "property": "effective masses", "method": {"name": "r²SCAN without spin–orbit coupling or phonons, as the bare bands' conductivity masses, averaged over each edge's carriers at 300 K", "program": "The DFT code and BoltzTraP2 26.3.1", "known_error": "In our tests against HSE06 with spin–orbit coupling, r²SCAN's mean masses were 8% off for the electrons of 12 semiconductors and 13% off for the holes of nine, which were mostly too light."}, "notes": ["A carrier's mass is the harmonic mean over directions.", "The distance to the next band is the least at one k-point, among the states within 0.1 eV of the edge.", "The remaining notes are on the crystal's structure and ground state.", "r²SCAN puts Cu's and Ag's filled d levels too high, so such a compound's gap is typically 0.6 to 1.1 eV too narrow, and can close."], "values": {"electron_mass_mₑ": 0.22, "electron_masses_by_direction_mₑ": {"along c": 0.2, "along a": 0.22, "along b": 0.25}, "electron_density_of_states_mass_mₑ": 0.21, "effective_density_of_conduction_states_at_300_K_per_cm3": 2.5e+18, "conduction_bottom_at": "Γ", "distance_to_the_next_conduction_band_eV": 1.86, "hole_mass_mₑ": 0.69, "hole_masses_by_direction_mₑ": {"along c": 0.39, "along a": 0.75, "along b": 2.2}, "hole_density_of_states_mass_mₑ": 0.78, "effective_density_of_valence_states_at_300_K_per_cm3": 1.7e+19, "valence_top_at": "Γ", "distance_to_the_next_valence_band_eV": 0.23}, "structure": {"cell": {"a": 5.99, "b": 14.08, "c": 5.941}, "sites": [["Na", "8j", 0.2333, 0.3265, 0], ["Li", "4a", 0, 0, 0.25], ["Ag", "4b", 0.5, 0, 0.25], ["Se", "8j", 0.2289, 0.1179, 0]], "relaxed_in": "r²SCAN", "starting_structure": "a calculated one from the Alexandria database"}, "ground_state": {"method": "r²SCAN", "program": "dft", "energy_above_hull_meV_per_atom": 0, "magnetic_order": "none"}, "run_times": {"this_property": ["r²SCAN single point with band energies (12 atoms, 36 k-points, bands at 40 k-points): 10 s on 4 vCPUs (AMD EPYC).", "r²SCAN single point with band energies, 5 runs (12 atoms, 36 k-points): from 9 s (bands at 186 k-points) to 18 s (bands at 320 k-points) on 16 vCPUs (AMD EPYC), summing to 64 s.", "BoltzTraP2, band interpolation and Boltzmann transport (12 atoms, 3 bands, 543 irreducible k-points): 13 s on 4 vCPUs (AMD EPYC).", "Together these used 19 vCPU-minutes."]}}